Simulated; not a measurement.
{"formula": "Li2ScPuS4", "space_group": "P2/m", "property": "band gap", "method": {"name": "HSE06, without phonons or spin–orbit coupling", "program": "dft", "known_error": "We have no test on such magnets, and in our tests on four magnetic dioxides of actinides HSE06 missed the measured gap by 0.3 eV on average."}, "notes": ["The least direct gap is taken within one spin.", "HSE06 with spin–orbit coupling isn't set up here for magnets.", "Spin–orbit coupling, which is left out, splits a partly filled f shell, and may change this gap markedly.", "Coordinates of k are in the reciprocal axes of the conventional cell.", "The remaining notes are on the crystal's structure and ground state.", "A partly filled 5f shell has several states in r²SCAN, and a calculation can end in one that is up to 0.1 eV per atom above the lowest, with another gap and another ranking of the magnetic orders.", "r²SCAN puts the filled 5f levels of plutonium too high and the empty ones too low, so the real gap may be much wider than r²SCAN's.", "The ground state's two gaps alone don't show whether spin–orbit coupling has inverted the bands.", "r²SCAN can choose the wrong magnetic order, or give one to a crystal that really has none."], "caution": "The crystal's structure or ground state is in some doubt; see the notes after the results.", "structure": {"cell": {"a": 6.513, "b": 3.86, "c": 6.68, "beta": 110.09}, "sites": [["Li", "1a", 0, 0, 0], ["Li", "1f", 0, 0.5, 0.5], ["Sc", "1e", 0.5, 0.5, 0], ["Pu", "1g", 0.5, 0, 0.5], ["S", "2m", 0.258, 0, 0.7663], ["S", "2n", 0.2502, 0.5, 0.2321]], "relaxed_in": "r²SCAN", "starting_structure": "a calculated one from the Alexandria database"}, "values": {"band_gap_eV": 1.41, "gap_type": "indirect", "valence_top_at": "zone-boundary point k = (0.5, 0, 0)", "conduction_bottom_at": "zone-boundary point k = (0.5, 0.5, −0.5)", "least_direct_gap_eV": 1.47, "least_direct_gap_at": "Γ", "band_gap_with_spin_orbit_eV": null}, "ground_state": {"method": "r²SCAN", "program": "dft", "energy_above_hull_meV_per_atom": 30, "band_gap_eV": 0.56, "band_gap_with_spin_orbit_eV": 0.29, "magnetic_order": "ferromagnetic", "kind_of_order_is_decided_in_this_method": false}, "notes_on_the_results": {"notes": ["Both edges belong to the majority spin.", "The remaining notes are on the crystal's structure and ground state.", "The ground state's moments on plutonium are the spins alone, without the orbital moments that spin–orbit coupling brings. The real moments on plutonium, and their order, may be quite different, or they may vanish.", "The magnetic order is undecided, since the lowest states are too close to rank with confidence."]}, "run_times": {"this_property": ["HSE06 single point with band energies, 2 runs (8 atoms, 48 k-points, bands at 6 k-points, spin-polarised): 4.1 to 4.3 min each on 16 vCPUs (Intel Xeon).", "PBEsol+U single point, 2 runs (8 atoms, 16 k-points, spin-polarised): 5 to 14 s each on 4 vCPUs (Intel Xeon).", "PBEsol+U search for the lowest filling of the orbitals (8 atoms, 16 k-points, spin-polarised, light settings): 15 s on 4 vCPUs (Intel Xeon).", "Together these used 2.3 vCPU-hours."]}}